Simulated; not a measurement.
{"series": "The ions of MoCl2X, in the gas", "what_changes": "the ligand X", "about": "These values are gathered from the members' own records, and the series may have further members that aren't given here. A pair of members is compared in the methods that have both. The methods disagree on it if two put it in opposite orders, each by more than any stated margin, and it's otherwise too close to tell if one is within that margin. Signs are counted likewise. A percentage is null where the mean size is within the margin. Agreement between methods doesn't show that they're right.", "quantities": [{"quantity": "the vertical ionisation energy, in eV", "methods_and_checks": ["Single points in PySCF, in a triple-zeta basis with diffuse functions (quadruple zeta for CCSD(T)), on ωB97X-D3(BJ) structures, with a shared spin–orbit shift and, unless the value is vertical, zero-point energy. A member may never have been made. The check that follows covers only the members that are marked as within it. On 24 measured vertical ionisation energies of transition metals' compounds (d⁰ and d¹⁰ halides and oxides, metallocenes and two carbonyls), ωB97M-V is off by a mean of 0.22 eV (2.3%), which passes the limit of 5% that was set beforehand, as do its trends."], "members": [{"member": "MoCpCl2 (X = Cp)", "ωB97M-V": 7.68, "PBE0-D3(BJ)": 7.56, "r²SCAN-D4": 7.39, "B2GP-PLYP-D3(BJ)": 7.44, "CCSD(T)": 7.57}, {"member": "MoHCl2 (X = H)", "ωB97M-V": 9.07, "PBE0-D3(BJ)": 8.99, "r²SCAN-D4": 8.8, "B2GP-PLYP-D3(BJ)": 8.88, "CCSD(T)": 8.92}, {"member": "MoMeCl2 (X = Me)", "ωB97M-V": 8.69, "PBE0-D3(BJ)": 8.58, "r²SCAN-D4": 8.36, "B2GP-PLYP-D3(BJ)": 8.5, "CCSD(T)": 8.57}, {"member": "MoFCl2 (X = F)", "ωB97M-V": 9.48, "PBE0-D3(BJ)": 9.39, "r²SCAN-D4": 9.11, "B2GP-PLYP-D3(BJ)": 9.27, "CCSD(T)": 9.35}, {"member": "MoCl3 (X = Cl)", "ωB97M-V": 9.31, "PBE0-D3(BJ)": 9.18, "r²SCAN-D4": 8.9, "B2GP-PLYP-D3(BJ)": 9.03, "CCSD(T)": 9.13}, {"member": "MoCl2Br (X = Br)", "ωB97M-V": 9.21, "PBE0-D3(BJ)": 9.04, "r²SCAN-D4": 8.77, "B2GP-PLYP-D3(BJ)": 8.86, "CCSD(T)": 8.99}, {"member": "MoCl2I (X = I)", "note": "In the reference determinant of B2GP-PLYP-D3(BJ), MoCl2I⁺ at the neutral's structure is a mixture of spins (⟨S²⟩ is 2.39, against 2.00 for a pure triplet), which makes B2GP-PLYP-D3(BJ) less sure.", "ωB97M-V": 9.0, "PBE0-D3(BJ)": 8.79, "r²SCAN-D4": 8.53, "B2GP-PLYP-D3(BJ)": 8.74, "CCSD(T)": 8.72}, {"member": "MoCl2(NH2) (X = NH2, amido)", "ωB97M-V": 8.7, "PBE0-D3(BJ)": 8.58, "r²SCAN-D4": 8.33, "B2GP-PLYP-D3(BJ)": 8.48, "CCSD(T)": 8.56}, {"member": "MoCl2(NMe2) (X = NMe2, dimethylamido)", "note": "In the reference determinant of B2GP-PLYP-D3(BJ), MoCl2(NMe2)⁺ at the neutral's structure is a mixture of spins (⟨S²⟩ is 2.21, against 2.00 for a pure triplet), which makes B2GP-PLYP-D3(BJ) less sure.", "ωB97M-V": 8.22, "PBE0-D3(BJ)": 8.08, "r²SCAN-D4": 7.83, "B2GP-PLYP-D3(BJ)": 8.09, "CCSD(T)": 8.07}, {"member": "MoCl2(OH) (X = OH, hydroxo)", "ωB97M-V": 9.08, "PBE0-D3(BJ)": 8.96, "r²SCAN-D4": 8.69, "B2GP-PLYP-D3(BJ)": 8.83, "CCSD(T)": 8.93}, {"member": "MoCl2(OMe) (X = OMe, methoxo)", "ωB97M-V": 8.76, "PBE0-D3(BJ)": 8.66, "r²SCAN-D4": 8.41, "B2GP-PLYP-D3(BJ)": 8.53, "CCSD(T)": 8.64}, {"member": "MoCl2(OEt) (X = OEt, ethoxo)", "ωB97M-V": 8.6, "PBE0-D3(BJ)": 8.49, "r²SCAN-D4": 8.23, "B2GP-PLYP-D3(BJ)": 8.36, "CCSD(T)": 8.46}], "agreement": {"margin": 0.05, "all methods": {"on_each_member's_sign": {"agree": 12, "disagree": 0}, "on_each_pair's_order": {"agree": 60, "disagree": 0, "too_close_to_tell": 6}}, "PBE0-D3(BJ) against ωB97M-V": {"on_each_member's_sign": {"agree": 12, "disagree": 0}, "on_each_pair's_order": {"agree": 63, "disagree": 0, "too_close_to_tell": 3}, "mean_difference": -0.125, "mean_absolute_difference_as_percent_of_the_mean_size": 1.4, "mean_absolute_difference_in_changes_between_members_as_percent_of_their_mean_size": 6.9}, "r²SCAN-D4 against ωB97M-V": {"on_each_member's_sign": {"agree": 12, "disagree": 0}, "on_each_pair's_order": {"agree": 62, "disagree": 0, "too_close_to_tell": 4}, "mean_difference": -0.371, "mean_absolute_difference_as_percent_of_the_mean_size": 4.2, "mean_absolute_difference_in_changes_between_members_as_percent_of_their_mean_size": 11.8}, "B2GP-PLYP-D3(BJ) against ωB97M-V": {"on_each_member's_sign": {"agree": 12, "disagree": 0}, "on_each_pair's_order": {"agree": 60, "disagree": 0, "too_close_to_tell": 6}, "mean_difference": -0.233, "mean_absolute_difference_as_percent_of_the_mean_size": 2.6, "mean_absolute_difference_in_changes_between_members_as_percent_of_their_mean_size": 10.7}, "CCSD(T) against ωB97M-V": {"on_each_member's_sign": {"agree": 12, "disagree": 0}, "on_each_pair's_order": {"agree": 64, "disagree": 0, "too_close_to_tell": 2}, "mean_difference": -0.157, "mean_absolute_difference_as_percent_of_the_mean_size": 1.8, "mean_absolute_difference_in_changes_between_members_as_percent_of_their_mean_size": 9.0}}}, {"quantity": "the adiabatic ionisation energy, in eV", "methods_and_checks": ["Single points in PySCF, in a triple-zeta basis with diffuse functions (quadruple zeta for CCSD(T)), on ωB97X-D3(BJ) structures, with a shared spin–orbit shift and, unless the value is vertical, zero-point energy. A member may never have been made. Each ion has the lowest form that any start reached. Other isomers weren't searched for, and may lie lower. The check that follows covers only the members that are marked as within it. On 23 measured adiabatic ionisation energies of transition metals' compounds (small oxides, carbonyls, Cp compounds and three monofluorides), ωB97M-V is off by a mean of 0.22 eV (2.9%), which passes the limit of 5% that was set beforehand, as do its trends."], "members": [{"member": "MoCpCl2 (X = Cp)", "ωB97M-V": 7.35, "PBE0-D3(BJ)": 7.22, "r²SCAN-D4": 7.11, "B2GP-PLYP-D3(BJ)": 7.11, "CCSD(T)": 7.26}, {"member": "MoHCl2 (X = H)", "ωB97M-V": 8.84, "PBE0-D3(BJ)": 8.77, "r²SCAN-D4": 8.65, "B2GP-PLYP-D3(BJ)": 8.67, "CCSD(T)": 8.73}, {"member": "MoMeCl2 (X = Me)", "ωB97M-V": 8.46, "PBE0-D3(BJ)": 8.36, "r²SCAN-D4": 8.2, "B2GP-PLYP-D3(BJ)": 8.29, "CCSD(T)": 8.39}, {"member": "MoFCl2 (X = F)", "ωB97M-V": 9.18, "PBE0-D3(BJ)": 9.08, "r²SCAN-D4": 8.88, "B2GP-PLYP-D3(BJ)": 9.01, "CCSD(T)": 9.11}, {"member": "MoCl3 (X = Cl)", "ωB97M-V": 9.11, "PBE0-D3(BJ)": 8.98, "r²SCAN-D4": 8.77, "B2GP-PLYP-D3(BJ)": 8.86, "CCSD(T)": 8.98}, {"member": "MoCl2Br (X = Br)", "ωB97M-V": 9.0, "PBE0-D3(BJ)": 8.85, "r²SCAN-D4": 8.65, "B2GP-PLYP-D3(BJ)": 8.71, "CCSD(T)": 8.86}, {"member": "MoCl2I (X = I)", "ωB97M-V": 8.84, "PBE0-D3(BJ)": 8.67, "r²SCAN-D4": 8.48, "B2GP-PLYP-D3(BJ)": 8.49, "CCSD(T)": 8.64}, {"member": "MoCl2(NH2) (X = NH2, amido)", "ωB97M-V": 8.34, "PBE0-D3(BJ)": 8.25, "r²SCAN-D4": 8.08, "B2GP-PLYP-D3(BJ)": 8.2, "CCSD(T)": 8.28}, {"member": "MoCl2(NMe2) (X = NMe2, dimethylamido)", "note": "In the reference determinant of B2GP-PLYP-D3(BJ), MoCl2(NMe2)⁺ is a mixture of spins (⟨S²⟩ is 2.26, against 2.00 for a pure triplet), which makes B2GP-PLYP-D3(BJ) less sure.", "ωB97M-V": 7.73, "PBE0-D3(BJ)": 7.62, "r²SCAN-D4": 7.45, "B2GP-PLYP-D3(BJ)": 7.67, "CCSD(T)": 7.65}, {"member": "MoCl2(OH) (X = OH, hydroxo)", "ωB97M-V": 8.52, "PBE0-D3(BJ)": 8.44, "r²SCAN-D4": 8.27, "B2GP-PLYP-D3(BJ)": 8.34, "CCSD(T)": 8.45}, {"member": "MoCl2(OMe) (X = OMe, methoxo)", "ωB97M-V": 8.07, "PBE0-D3(BJ)": 7.98, "r²SCAN-D4": 7.81, "B2GP-PLYP-D3(BJ)": 7.83, "CCSD(T)": 7.96}, {"member": "MoCl2(OEt) (X = OEt, ethoxo)", "ωB97M-V": 7.96, "PBE0-D3(BJ)": 7.85, "r²SCAN-D4": 7.68, "B2GP-PLYP-D3(BJ)": 7.71, "CCSD(T)": 7.83}], "agreement": {"margin": 0.05, "all methods": {"on_each_member's_sign": {"agree": 12, "disagree": 0}, "on_each_pair's_order": {"agree": 62, "disagree": 0, "too_close_to_tell": 4}}, "PBE0-D3(BJ) against ωB97M-V": {"on_each_member's_sign": {"agree": 12, "disagree": 0}, "on_each_pair's_order": {"agree": 65, "disagree": 0, "too_close_to_tell": 1}, "mean_difference": -0.111, "mean_absolute_difference_as_percent_of_the_mean_size": 1.3, "mean_absolute_difference_in_changes_between_members_as_percent_of_their_mean_size": 5.0}, "r²SCAN-D4 against ωB97M-V": {"on_each_member's_sign": {"agree": 12, "disagree": 0}, "on_each_pair's_order": {"agree": 64, "disagree": 0, "too_close_to_tell": 2}, "mean_difference": -0.281, "mean_absolute_difference_as_percent_of_the_mean_size": 3.3, "mean_absolute_difference_in_changes_between_members_as_percent_of_their_mean_size": 8.3}, "B2GP-PLYP-D3(BJ) against ωB97M-V": {"on_each_member's_sign": {"agree": 12, "disagree": 0}, "on_each_pair's_order": {"agree": 62, "disagree": 0, "too_close_to_tell": 4}, "mean_difference": -0.209, "mean_absolute_difference_as_percent_of_the_mean_size": 2.5, "mean_absolute_difference_in_changes_between_members_as_percent_of_their_mean_size": 12.8}, "CCSD(T) against ωB97M-V": {"on_each_member's_sign": {"agree": 12, "disagree": 0}, "on_each_pair's_order": {"agree": 65, "disagree": 0, "too_close_to_tell": 1}, "mean_difference": -0.105, "mean_absolute_difference_as_percent_of_the_mean_size": 1.2, "mean_absolute_difference_in_changes_between_members_as_percent_of_their_mean_size": 6.6}}}, {"quantity": "the adiabatic electron affinity, in eV", "methods_and_checks": ["Single points in PySCF, in a triple-zeta basis with diffuse functions (quadruple zeta for CCSD(T)), on ωB97X-D3(BJ) structures, with a shared spin–orbit shift and, unless the value is vertical, zero-point energy. A member may never have been made. Each ion has the lowest form that any start reached. Other isomers weren't searched for, and may lie lower. The check that follows covers only the members that are marked as within it. On 36 measured adiabatic electron affinities of transition metals' compounds (mostly oxides and carbonyls, with only two halides), ωB97M-V is off by a mean of 0.20 eV (9.8%), which passes the limit of 12% that was set beforehand, as do its trends."], "members": [{"member": "MoCpCl2 (X = Cp)", "ωB97M-V": 1.78, "PBE0-D3(BJ)": 1.62, "r²SCAN-D4": 1.62, "B2GP-PLYP-D3(BJ)": 1.77, "CCSD(T)": 1.82}, {"member": "MoHCl2 (X = H)", "ωB97M-V": 2.46, "PBE0-D3(BJ)": 2.4, "r²SCAN-D4": 2.33, "B2GP-PLYP-D3(BJ)": 2.39, "CCSD(T)": 2.49}, {"member": "MoMeCl2 (X = Me)", "ωB97M-V": 2.11, "PBE0-D3(BJ)": 2.04, "r²SCAN-D4": 1.99, "B2GP-PLYP-D3(BJ)": 2.05, "CCSD(T)": 2.14}, {"member": "MoFCl2 (X = F)", "ωB97M-V": 2.14, "PBE0-D3(BJ)": 2.06, "r²SCAN-D4": 1.99, "B2GP-PLYP-D3(BJ)": 2.07, "CCSD(T)": 2.15}, {"member": "MoCl3 (X = Cl)", "ωB97M-V": 2.52, "PBE0-D3(BJ)": 2.4, "r²SCAN-D4": 2.31, "B2GP-PLYP-D3(BJ)": 2.39, "CCSD(T)": 2.48}, {"member": "MoCl2Br (X = Br)", "ωB97M-V": 2.62, "PBE0-D3(BJ)": 2.48, "r²SCAN-D4": 2.39, "B2GP-PLYP-D3(BJ)": 2.47, "CCSD(T)": 2.58}, {"member": "MoCl2I (X = I)", "ωB97M-V": 2.74, "PBE0-D3(BJ)": 2.58, "r²SCAN-D4": 2.48, "B2GP-PLYP-D3(BJ)": 2.55, "CCSD(T)": 2.66}, {"member": "MoCl2(NH2) (X = NH2, amido)", "ωB97M-V": 1.56, "PBE0-D3(BJ)": 1.45, "r²SCAN-D4": 1.42, "B2GP-PLYP-D3(BJ)": 1.45, "CCSD(T)": 1.52}, {"member": "MoCl2(NMe2) (X = NMe2, dimethylamido)", "ωB97M-V": 1.4, "PBE0-D3(BJ)": 1.27, "r²SCAN-D4": 1.21, "B2GP-PLYP-D3(BJ)": 1.21, "CCSD(T)": 1.3}, {"member": "MoCl2(OH) (X = OH, hydroxo)", "ωB97M-V": 1.85, "PBE0-D3(BJ)": 1.77, "r²SCAN-D4": 1.73, "B2GP-PLYP-D3(BJ)": 1.77, "CCSD(T)": 1.85}, {"member": "MoCl2(OMe) (X = OMe, methoxo)", "ωB97M-V": 1.72, "PBE0-D3(BJ)": 1.63, "r²SCAN-D4": 1.57, "B2GP-PLYP-D3(BJ)": 1.6, "CCSD(T)": 1.69}, {"member": "MoCl2(OEt) (X = OEt, ethoxo)", "ωB97M-V": 1.72, "PBE0-D3(BJ)": 1.62, "r²SCAN-D4": 1.57, "B2GP-PLYP-D3(BJ)": 1.6, "CCSD(T)": 1.7}], "agreement": {"margin": 0.05, "all methods": {"on_each_member's_sign": {"agree": 12, "disagree": 0}, "on_each_pair's_order": {"agree": 60, "disagree": 0, "too_close_to_tell": 6}}, "PBE0-D3(BJ) against ωB97M-V": {"on_each_member's_sign": {"agree": 12, "disagree": 0}, "on_each_pair's_order": {"agree": 61, "disagree": 0, "too_close_to_tell": 5}, "mean_difference": -0.108, "mean_absolute_difference_as_percent_of_the_mean_size": 5.3, "mean_absolute_difference_in_changes_between_members_as_percent_of_their_mean_size": 7.7}, "r²SCAN-D4 against ωB97M-V": {"on_each_member's_sign": {"agree": 12, "disagree": 0}, "on_each_pair's_order": {"agree": 61, "disagree": 0, "too_close_to_tell": 5}, "mean_difference": -0.167, "mean_absolute_difference_as_percent_of_the_mean_size": 8.2, "mean_absolute_difference_in_changes_between_members_as_percent_of_their_mean_size": 9.7}, "B2GP-PLYP-D3(BJ) against ωB97M-V": {"on_each_member's_sign": {"agree": 12, "disagree": 0}, "on_each_pair's_order": {"agree": 62, "disagree": 0, "too_close_to_tell": 4}, "mean_difference": -0.108, "mean_absolute_difference_as_percent_of_the_mean_size": 5.3, "mean_absolute_difference_in_changes_between_members_as_percent_of_their_mean_size": 11.9}, "CCSD(T) against ωB97M-V": {"on_each_member's_sign": {"agree": 12, "disagree": 0}, "on_each_pair's_order": {"agree": 62, "disagree": 0, "too_close_to_tell": 4}, "mean_difference": -0.02, "mean_absolute_difference_as_percent_of_the_mean_size": 1.9, "mean_absolute_difference_in_changes_between_members_as_percent_of_their_mean_size": 9.7}}}, {"quantity": "the peak of the total cross section for ionisation by electrons, in Å²", "methods_and_checks": ["The binary-encounter-Bethe (BEB) model, on PySCF's Hartree–Fock orbitals with its threshold moved to DFT's ionisation energy, or on G₀W₀'s levels from ωB97X-D3(BJ). Both have core potentials beyond Ne. On 1 measured peak cross section of a transition metal's compound, BEB on Hartree–Fock's levels is off by 0.30 Å² (2.0%), but that is too few to judge."], "members": [{"member": "MoCpCl2 (X = Cp)", "BEB on Hartree–Fock's levels": 20.8, "BEB on G₀W₀'s levels": 24.3}, {"member": "MoHCl2 (X = H)", "BEB on Hartree–Fock's levels": 11.0, "BEB on G₀W₀'s levels": 12.7}, {"member": "MoMeCl2 (X = Me)", "BEB on Hartree–Fock's levels": 13.5, "BEB on G₀W₀'s levels": 15.8}, {"member": "MoFCl2 (X = F)", "BEB on Hartree–Fock's levels": 10.8, "BEB on G₀W₀'s levels": 12.7}, {"member": "MoCl3 (X = Cl)", "BEB on Hartree–Fock's levels": 13.3, "BEB on G₀W₀'s levels": 15.2}, {"member": "MoCl2Br (X = Br)", "BEB on Hartree–Fock's levels": 13.8, "BEB on G₀W₀'s levels": 16.1}, {"member": "MoCl2I (X = I)", "BEB on Hartree–Fock's levels": 14.9, "BEB on G₀W₀'s levels": 17.4}, {"member": "MoCl2(NH2) (X = NH2, amido)", "BEB on Hartree–Fock's levels": 13.1, "BEB on G₀W₀'s levels": 15.3}, {"member": "MoCl2(NMe2) (X = NMe2, dimethylamido)", "BEB on Hartree–Fock's levels": 17.9, "BEB on G₀W₀'s levels": 21.0}, {"member": "MoCl2(OH) (X = OH, hydroxo)", "BEB on Hartree–Fock's levels": 12.0, "BEB on G₀W₀'s levels": 14.1}, {"member": "MoCl2(OMe) (X = OMe, methoxo)", "BEB on Hartree–Fock's levels": 14.3, "BEB on G₀W₀'s levels": 16.9}, {"member": "MoCl2(OEt) (X = OEt, ethoxo)", "BEB on Hartree–Fock's levels": 16.7, "BEB on G₀W₀'s levels": 19.6}], "agreement": {"BEB on G₀W₀'s levels against BEB on Hartree–Fock's levels": {"on_each_member's_sign": {"agree": 12, "disagree": 0}, "on_each_pair's_order": {"agree": 64, "disagree": 1, "too_close_to_tell": 1}, "mean_difference": 2.42, "mean_absolute_difference_as_percent_of_the_mean_size": 16.9, "mean_absolute_difference_in_changes_between_members_as_percent_of_their_mean_size": 18.9}}}, {"quantity": "the mean static electronic polarisability, in Å³", "methods_and_checks": ["ωB97M-V without its VV10 term, in PySCF, with all electrons in x2c-TZVPPall and diffuse functions. The polarisability is the electronic part alone, from the dipole in small static fields. The check that follows covers only the members that are marked as within it. On 16 measured polarisabilities (of hydrides, halides, three metallocenes and OsO4), ωB97M-V is off by a mean of 0.31 Å³ (3.6%), which passes the limit of 6% that was set beforehand, as do its trends."], "members": [{"member": "MoCpCl2 (X = Cp)", "ωB97M-V": 17.7}, {"member": "MoHCl2 (X = H)", "ωB97M-V": 10.8}, {"member": "MoMeCl2 (X = Me)", "ωB97M-V": 12.6}, {"member": "MoFCl2 (X = F)", "ωB97M-V": 9.93}, {"member": "MoCl3 (X = Cl)", "ωB97M-V": 12.4}, {"member": "MoCl2Br (X = Br)", "ωB97M-V": 13.6}, {"member": "MoCl2I (X = I)", "ωB97M-V": 15.8}, {"member": "MoCl2(NH2) (X = NH2, amido)", "ωB97M-V": 11.8}, {"member": "MoCl2(NMe2) (X = NMe2, dimethylamido)", "ωB97M-V": 15.9}, {"member": "MoCl2(OH) (X = OH, hydroxo)", "ωB97M-V": 10.8}, {"member": "MoCl2(OMe) (X = OMe, methoxo)", "ωB97M-V": 12.9}, {"member": "MoCl2(OEt) (X = OEt, ethoxo)", "ωB97M-V": 14.6}]}]}